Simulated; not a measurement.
{"formula": "CsRb2HgF5", "space_group": "I4/mcm", "property": "Bader charges", "method": {"name": "r²SCAN, with Bader's analysis of the density", "program": "our DFT code", "known_error": "In our tests on over 100 crystals, our DFT code's and VASP's mean charges of an element differed by 0.01 e in the median, and by about 0.3 e at most, in perchlorates, where our DFT code's match a calculation with all the electrons."}, "notes": ["Sites are numbered by element in the order of the structure's list, and are given only where an element's atoms differ by 0.05 e or more.", "A Bader charge is not an oxidation state: in a salt it's usually smaller, and in an alloy it also counts how the atoms share the space.", "Our own script averages the atoms' charges, and gives any maximum of the density on a bond between two like atoms of a non-metal or metalloid to those atoms.", "The values leave out spin–orbit coupling.", "The remaining notes are on the crystal's structure and ground state.", "The gap of a halide in r²SCAN is typically 25 to 35% too narrow, by our tests."], "structure": {"cell": {"a": 7.569, "c": 13.407}, "sites": [["Cs", "4a", 0, 0, 0.25], ["Rb", "8h", 0.1693, 0.6693, 0], ["Hg", "4b", 0, 0.5, 0.25], ["F", "4c", 0, 0, 0], ["F", "16l", 0.1487, 0.6487, 0.3593]], "relaxed_in": "r²SCAN", "starting_structure": "a calculated one from the Alexandria database"}, "values": {"mean_charges_e": {"Cs": 0.92, "Rb": 0.9, "Hg": 1.18, "F": -0.78}, "charges_of_unlike_sites_e": {"F1": -0.88, "F2": -0.75}, "mean_basin_volumes_Å3": {"Cs": 35.3, "Rb": 24.6, "Hg": 22.1, "F": 17.1}}, "ground_state": {"method": "r²SCAN", "program": "our DFT code", "energy_above_hull_meV_per_atom": 64, "magnetic_order": "none"}, "run_times": {"this_property": ["Our DFT code, r²SCAN single point with Bader charges (18 atoms, 5×5×5 k-mesh): 33 s on 4 vCPUs (Intel Xeon)."]}}